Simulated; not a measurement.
{"material": "amorphous Sb₃₉Se₄₀Te₂₁", "nominal_atomic_percent": {"Sb": 39.0, "Se": 40.0, "Te": 21.0}, "how_its_cells_were_made": "A learned potential (a NEP) cooled 6 melts of about 100 atoms (starting temperature 1200 K) at 0.7 to 2.1 K/ps, under 0.3 GPa, and another, PET-MAD, annealed them. VASP, in r²SCAN+rVV10 without spin, then relaxed each glass's atoms and volume at 0 K. The melts were cooled under a load, which was chosen to bring six trial glasses near their measured densities. So fast a quench leaves more disorder than a real glass has, and the composition may really crystallise or unmix.", "remarks": ["Some of these results are doubtful; see the notes after them."], "cell": "Number 3 of 5. One cell's values scatter about the glass's.", "atoms_in_the_cell": {"Sb": 38, "Se": 39, "Te": 21}, "structure": {"method": "A learned potential's quench, last relaxed in r²SCAN+rVV10 by our DFT code.", "cubic_cell_side_angstrom": 14.723, "positions_angstrom": {"Sb": [[7.82, 7.01, 6.64], [0.89, 2.61, 10.61], [8.75, 11.68, 14.37], [11.0, 8.38, 13.64], [1.82, 8.21, 14.63], [3.2, 9.17, 8.93], [8.95, 1.03, 14.21], [1.23, 13.1, 14.59], [12.68, 5.71, 1.83], [4.9, 1.19, 2.14], [8.07, 2.24, 10.9], [2.96, 1.14, 7.88], [12.48, 12.16, 13.39], [5.5, 6.81, 3.23], [8.39, 7.48, 10.43], [4.76, 9.68, 12.57], [6.05, 5.07, 13.73], [2.14, 13.17, 10.6], [5.2, 2.91, 5.23], [0.09, 0.8, 3.77], [10.9, 10.33, 10.39], [5.53, 4.66, 9.33], [8.82, 14.24, 7.25], [8.8, 11.89, 3.63], [10.87, 2.7, 7.01], [4.94, 11.64, 2.57], [12.67, 3.96, 12.89], [12.67, 1.78, 0.57], [1.29, 10.4, 2.99], [0.6, 5.47, 4.6], [1.53, 6.16, 8.41], [4.56, 0.08, 13.38], [6.22, 10.54, 6.93], [12.87, 7.8, 6.44], [1.89, 12.26, 6.89], [8.61, 5.4, 1.46], [10.2, 10.47, 6.8], [10.77, 0.62, 3.71]], "Se": [[2.29, 9.06, 12.15], [10.53, 2.61, 1.85], [2.46, 12.74, 2.97], [9.23, 3.33, 12.96], [10.59, 13.17, 5.72], [5.83, 13.66, 1.15], [4.05, 13.41, 7.91], [10.52, 0.82, 8.8], [14.69, 7.15, 2.47], [8.65, 9.55, 12.88], [3.18, 0.86, 11.14], [8.94, 14.12, 2.31], [3.97, 9.13, 0.94], [6.2, 8.1, 8.34], [11.01, 11.11, 0.69], [3.07, 1.35, 5.25], [13.23, 14.34, 2.02], [6.78, 7.13, 0.75], [3.43, 12.39, 13.37], [12.92, 9.78, 12.09], [7.5, 9.15, 5.08], [0.69, 7.87, 5.96], [8.2, 5.08, 9.27], [0.17, 2.61, 13.11], [0.2, 10.44, 0.56], [1.07, 10.7, 8.84], [4.85, 10.82, 10.16], [6.32, 2.4, 0.41], [10.0, 7.89, 7.83], [7.49, 5.16, 3.79], [9.08, 1.98, 5.27], [7.51, 10.5, 1.65], [10.77, 12.66, 11.5], [0.11, 13.58, 12.23], [5.61, 3.17, 11.48], [11.46, 0.34, 13.45], [12.38, 10.74, 8.23], [10.28, 6.46, 11.97], [7.76, 14.66, 12.06]], "Te": [[13.15, 1.17, 6.07], [5.65, 7.03, 11.62], [3.57, 9.74, 6.09], [13.69, 6.74, 9.63], [4.33, 5.52, 5.8], [3.28, 5.22, 14.37], [2.42, 4.93, 10.86], [6.39, 12.86, 4.9], [0.67, 3.78, 7.24], [10.39, 7.52, 2.04], [0.26, 3.23, 2.46], [8.53, 11.82, 8.88], [2.59, 1.2, 0.42], [13.96, 11.59, 4.58], [12.95, 4.13, 9.95], [12.47, 5.32, 4.97], [0.44, 14.36, 8.51], [6.05, 2.17, 7.87], [13.61, 6.43, 13.73], [12.07, 9.61, 4.22], [3.58, 4.9, 2.4]]}}, "density": {"method": "The volume that VASP's r²SCAN+rVV10 gave after the learned potential's quench.", "known_error": "It was about 4% under the measured density in 32 chalcogenide glasses and films.", "g_per_cm3": 5.4}, "thermal_conductivity": {"method": "Calculated by the harmonic theory of Allen and Feldman, in r²SCAN+rVV10 without spin, by our plane-wave PAW DFT code. That relaxed the cell's atoms again at its volume, to 0.003 eV/Å, and found its force constants by perturbation theory, at 300 eV and Γ. They were interpolated to 4×4×4 wavevectors, with the long-ranged forces of the Born charges. A mode's diffusivity sums its couplings to the others by the heat flux, and we gave that sum's delta function a Gaussian's standard deviation of 0.32 meV, which is four spacings of the lower half of the modes. The modes have Bose–Einstein statistics, and the structure is frozen at every temperature. Anharmonicity, the long free paths of sound waves, any electrons' heat and a film's interfaces are left out.", "known_error": "It usually reads low, and it failed its check on changes. For about 35 chalcogenide glasses and films at room temperature, it gave a median of about 0.75 of the measured value, and 0.6 to 1.15 for eight in ten. Most bulk selenides read about 0.7, as did Ge₂Sb₂Te₅, the best-measured film, while one laboratory's films and two Te-rich glasses mostly read high. It followed the changes among bulk Ge–Ga–Se glasses, but among like tellurides it did worse than assuming none. Other temperatures are unchecked, and many such glasses soften or crystallise below 600 K.", "at_300_k_w_per_m_k": 0.172, "along_x_y_and_z_at_300_k_w_per_m_k": [0.156, 0.168, 0.193], "by_temperature_w_per_m_k": {"100 K": 0.156, "150 K": 0.165, "200 K": 0.169, "250 K": 0.171, "300 K": 0.172, "400 K": 0.173, "500 K": 0.174, "600 K": 0.174}}, "notes_on_the_results": {"remarks": ["2 of the 6 melts showed Bragg peaks at first, and ended amorphous only when cooled again, faster.", "1 of the 6 melts ended with crystallites or stacked layers, and is left out."]}, "run_times": ["r²SCAN+rVV10 relaxation, perturbation theory with a field and Allen–Feldman sums in our DFT code (98 atoms): 1,358 s on 16 vCPUs (AMD EPYC)."]}